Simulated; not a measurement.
{"formula": "Hg2Ge2AsP3", "space_group": "C2", "property": "second-order optical susceptibility", "method": {"name": "r²SCAN perturbation theory to third order, for the electrons at low frequency with the ions held", "program": "The DFT code, with our own scripts for the figures over directions", "known_error": "The error of these figures isn't known, since our tests against measurement counted no such run."}, "notes": ["The response has local fields but no excitons, and keeps r²SCAN's own gap, which is about 0.1 eV on its k-mesh, though a mesh can miss the band edges.", "The values leave out spin–orbit coupling.", "The remaining notes are on the crystal's structure and ground state.", "The ground state's two gaps alone don't show whether spin–orbit coupling has inverted the bands."], "caution": "Some of these results are doubtful; see the notes after them.", "values": {"powder_d_pm_per_V": null, "largest_d_with_pump_and_harmonic_polarised_alike_pm_per_V": null}, "structure": {"cell": {"a": 12.421, "b": 5.773, "c": 5.803, "beta": 117.37}, "sites": [["Hg", "4c", 0.1303, 0, 0.8684], ["Ge", "4c", 0.1263, 0.4854, 0.38], ["As", "2a", 0, 0.7164, 0], ["P", "2b", 0, 0.2701, 0.5], ["P", "4c", 0.2494, 0.2365, 0.282]], "relaxed_in": "r²SCAN", "starting_structure": "a calculated one from the Open Quantum Materials Database"}, "ground_state": {"method": "r²SCAN", "program": "dft", "energy_above_hull_meV_per_atom": 22, "magnetic_order": "none"}, "notes_on_the_results": {"notes": ["This run failed a check, so its figures are only in these notes, as calculated, and aren't given as values. In r²SCAN the gap is only 0.09 eV, under our limit of 0.3 eV, below which a response of third order may be far off. In r²SCAN the least direct gap is only 0.09 eV, under our limit of 0.7 eV, below which a response of third order depends strongly on the gap, and may not be converged.", "d = χ⁽²⁾/2 in pm/V, with x along a, y along b and z normal to both: d₂₃ = −1799, d₁₄ = −1277, d₁₆ = −1056, d₂₂ = −705, and symmetry gives the rest.", "Kurtz and Perry's root mean square over orientations, as for a powder, is 1887 pm/V. With the pump and its harmonic polarised alike, d reaches 3329 pm/V, at θ = 50° from z and φ = 52° from x.", "The electrons' refractive index at low frequency is 4.014 for light polarised at θ = 42° from z and φ = 180° from x; 4.054 along b; 4.387 at θ = 48° from z and φ = 0° from x (x lies along a, and z is normal to a and b). Miller's ratio, the powder's d over the cube of the mean susceptibility of 16.3, is 0.439 pm/V. The run bounds its own numerical error at 14.6 pm/V in an entry of d.", "The remaining notes are on the crystal's structure and ground state.", "In r²SCAN, a gap as narrow as this crystal's is often half the real one, or less."]}, "run_times": {"this_property": ["r²SCAN DFPT Raman tensors and χ⁽²⁾ with their ground state (8 atoms, 4×4×4 k-mesh, 10×10×10 k-mesh for the density and further k-points of its own for the field's response): 32 min on 16 vCPUs (AMD EPYC)."]}}